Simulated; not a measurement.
{"formula": "Y2Co15Al2", "space_group": "R-3m", "property": "plasma frequency and Fermi velocity", "method": {"name": "r²SCAN", "program": "The DFT code and BoltzTraP2 26.3.1", "known_error": "In our tests on 28 metals, its plasma frequencies missed the measured ones by 13% in the median and were mostly too high, most of all in the magnets Fe and FeSn, at 1.7 and 2.6 times the measured."}, "notes": ["BoltzTraP2 interpolated the bands from 2128 irreducible k-points. The sums over the Fermi surface are at 300 K, without spin–orbit coupling. The plasma frequency is Drude's, unscreened. All electrons are taken to have one mean free path λ, which isn't calculated. Correlations that make electrons heavier are left out.", "These are the figures of the magnetic order that is given, and can change much with that order.", "The remaining notes are on the crystal's structure and ground state.", "r²SCAN puts the magnetic metals Cr, Fe and Co too low in energy beside many of their compounds, so one that has been made can seem unstable, most of all where that element is among its competing phases.", "r²SCAN can give a metal moments that are too large, or that the real one lacks, and can choose the wrong order."], "values": {"plasma_frequency_eV": 3.57, "rms_fermi_velocity_1e5_m_per_s": 3.02, "resistivity_times_mean_free_path_1e-16_ohm_m2": 15.7, "lowest_plasma_frequency_eV": 3.37, "highest_plasma_frequency_eV": 3.94, "resistivity_times_mean_free_path_along_best_axis_1e-16_ohm_m2": 14.4, "resistivity_times_mean_free_path_along_worst_axis_1e-16_ohm_m2": 16.4, "spin_polarisation_of_current_percent": 70}, "structure": {"cell": {"a": 8.317, "c": 12.234}, "sites": [["Y", "6c", 0, 0, 0.353], ["Co", "9d", 0.5, 0, 0.5], ["Co", "18f", 0.2843, 0, 0], ["Co", "18h", 0.1679, 0.8321, 0.1842], ["Al", "6c", 0, 0, 0.1052]], "relaxed_in": "r²SCAN", "starting_structure": "a calculated one from the Alexandria database"}, "ground_state": {"method": "r²SCAN", "program": "dft", "energy_above_hull_meV_per_atom": 44, "magnetic_order": "ferromagnetic"}, "notes_on_the_results": {"notes": ["The plasma frequency is 3.37 eV in the ab plane and 3.94 along c, with a root mean square of 3.57.", "The resistivity times λ is 16.4 × 10⁻¹⁶ Ω m² in the ab plane and 14.4 along c, with a harmonic mean of 15.7.", "The mean plasma frequency is 3.29 eV for the majority spin and 1.38 eV for the minority spin, which add in squares. In these sums the two spins have 0.17 and 0.52 states per eV and atom, with root-mean-square velocities of 5.60 and 1.35 × 10⁵ m/s. With one relaxation time, the current's spin polarisation is 70%, in favour of the majority spin."]}, "run_times": {"this_property": ["r²SCAN single point with band energies, 24 runs (19 atoms, 400 k-points, spin-polarised): from 26 s (bands at 145 k-points) to 2.2 min (bands at 236 k-points) on 16 vCPUs, summing to 30 min.", "BoltzTraP2, band interpolation and Boltzmann transport, 5 runs (19 atoms): from 7 s (22 bands, 50 irreducible k-points) to 39 s (22 bands, 2,128 irreducible k-points) on 4 vCPUs (AMD EPYC), summing to 75 s.", "Together these used 8.0 vCPU-hours."]}}